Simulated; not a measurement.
{"formula": "As4S3", "space_group": "Pnma", "property": "relaxed structure and ground state", "method": {"name": "SCAN", "program": "VASP 6.6.1", "in_general": "The crystal is relaxed with density functional theory in VASP, a plane-wave PAW code, using SCAN, a meta-GGA functional, with spin. DFT starts from a learned potential's guess (PET-MAD or PET-OMat) where that lies near the starting structure, and from the starting structure too where the guess goes far. A few collinear magnetic orders are tried wherever a moment survives, and the relaxation keeps the starting symmetry unless such an order lowers it. All this is at 0 K, for perfectly ordered crystals, without zero-point energy, spin–orbit coupling, a Hubbard U or long-range dispersion forces. VASP gives the energies, forces and stresses, and our own optimiser moves the atoms and the cell, with the stress corrected for the finite cutoff.", "caveats": ["Another known form has the same space group, so a measurement may be of that."]}, "structure": {"cell": {"a": 9.284, "b": 8.216, "c": 10.351}, "sites": [["As", "4c", 0.0143, 0.25, 0.0725], ["As", "4c", 0.1575, 0.25, 0.5563], ["As", "8d", 0.1511, 0.5976, 0.7819], ["S", "4c", 0.3924, 0.25, 0.6113], ["S", "8d", 0.1652, 0.0451, 0.4123]], "relaxed_in": "SCAN", "starting_structure": "a measured one from the Crystallography Open Database", "before_relaxation": {"space_group": "Pnma", "cell": {"a": 9.12, "b": 7.99, "c": 10.1}, "sites": [["As", "4c", 0.0188, 0.25, 0.0697], ["As", "4c", 0.1575, 0.25, 0.5587], ["As", "8d", 0.1466, 0.5966, 0.7838], ["S", "4c", 0.3921, 0.25, 0.617], ["S", "8d", 0.1674, 0.0402, 0.4149]]}}, "values": {"volume_Å3_per_atom": 28.2, "density_g_per_cm3": 3.33, "formation_energy_eV_per_atom": -0.156, "band_gap_eV": 2.27, "least_direct_gap_eV": 2.27, "magnetic_order": "none"}, "measured": ["Measured at an unlisted temperature: a = 9.120 Å, b = 7.990 Å and c = 10.100 Å (Journal of the Chemical Society A: Inorganic, Physical, Theoretical, page 1800, 1970; COD 9012835). The relaxed volume is 7.3% larger. In the measured cell, the relaxed fractional coordinates put every atom within 0.06 Å of its measured place."], "notes_on_the_results": {"notes": ["Relaxed As₄S₃: space group Pnma, 28 atoms in the primitive cell, 28.20 Å³ per atom, 3.33 g/cm³", "Neighbours: As1 has 1 S at 2.21 Å and 2 As at 2.49 Å. As2 has 3 S at 2.25 Å [AsS₃ trigonal pyramid]. As3 has 1 S at 2.22 Å and 2 As at 2.49 and 2.50 Å. S1 has 2 As at 2.21 and 2.25 Å (106° apart). S2 has 2 As at 2.22 and 2.25 Å (106° apart).", "The strongest bonds, judged by their lengths, form separate As₄S₃ groups, and the shortest contact between those is As–S at 3.58 Å.", "DFT ends in this structure both from the starting structure and from a learned potential's guess.", "Formation energy: −0.156 eV per atom, from grey As (space group R-3m) and orthorhombic S₈ (space group Fddd).", "Magnetism: no moments survive from a start with parallel spins.", "Band gap (SCAN): 2.27 eV, direct, at Γ."]}, "run_times": {"this_calculation": ["VASP, SCAN single point, 2 runs (28 atoms, 8 k-points, spin-polarised, light settings): 4.2 to 4.6 min each on 16 vCPUs.", "The learned potential PET-OMat, finite-difference Hessian to precondition DFT's relaxation, 3 runs (28 atoms): 10 to 13 s each on 4 vCPUs, summing to 35 s.", "VASP, SCAN relaxation, 3 runs (28 atoms): from 12 min (4 k-points, 4 steps) to 32 min (8 k-points, 9 steps) on 16 vCPUs (AMD EPYC), summing to 70 min.", "VASP, SCAN single point with band energies (28 atoms, 3×3×3 k-mesh, bands at 51 k-points): 27 min on 16 vCPUs (AMD EPYC).", "Together these used 28 vCPU-hours."]}}